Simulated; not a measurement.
{"formula": "MoB", "space_group": "I4_1/amd", "property": "dilute substitutional solute", "of": {"solute": "Sb"}, "method": {"name": "r²SCAN supercell, relaxed in a fixed cell and corrected for its strain", "program": "dft", "known_error": "In pure non-magnetic metals, plain r²SCAN missed 22 measured heats of solution by 0.13 eV on average and up to 0.5, 32 changes of volume by 0.6 Å³ and up to 3.8, with transition metals' the worst, and 18 bindings with a vacancy by 0.07 eV and up to 0.2, and all three heats at saturation were 0.3 to 0.7 eV too high; no compound was checked."}, "notes": ["One atom of Sb took the place of one of Mo or B in a supercell of 72 atoms that repeats every 9.3 Å, and the atoms were relaxed in the fixed cell. Each of two unlike sites was calculated.", "No site between the atoms was calculated. Each relaxation kept its starting symmetry, so a lower form with less would have been missed. Zero-point motion and the entropy of vibrations are left out."], "structure": {"origin_choice": 2, "cell": {"a": 3.115, "c": 16.963}, "sites": [["Mo", "8e", 0, 0.25, 0.0718], ["B", "8e", 0, 0.25, 0.2196]], "relaxed_in": "r²SCAN", "starting_structure": "a measured one from the Crystallography Open Database"}, "values": {"replaces": "Mo", "heat_of_solution_from_its_element_eV": 5.37, "chemical_potential_of_the_replaced_atom_for_that_heat_from_its_element_eV": -0.75, "heat_of_solution_at_saturation_eV": 5.37, "change_of_volume_Å3_per_solute_atom": 5.7}, "ground_state": {"method": "r²SCAN", "program": "dft", "energy_above_hull_meV_per_atom": 0, "magnetic_order": "none"}, "notes_on_the_results": {"notes": ["Its heat of solution on Mo is 5.37 eV, counted from rhombohedral Sb (space group R-3m). That is for the growth of the host that favours the solute most, with a chemical potential, counted from the element at 0 K, of −0.75 eV for Mo, in equilibrium with solid MoB₂ from the Materials Project. It would be 6.77 eV on B, in the growth that favours each. So those differences aren't site preferences. In a growth in which the host is poorest in Mo, the Sb prefers the site of Mo to that of B by 2.15 eV. In a growth in which the host is poorest in B, the Sb prefers the site of Mo to that of B by 0.65 eV. None of the compounds of Sb that were calculated would form first in that growth, so the heat at saturation is the same. The higher that is, the less dissolves.", "Relaxing moves the nearest atoms: 7 B by 0.05 to 0.18 Å outwards. By the cell's stress and the host's bulk modulus, each atom of Sb would swell the crystal by 5.7 Å³, or 56% of a mean atom's volume. For the fixed cell's strain, 0.03 eV has been taken off its energy there. No moment was put on the solute."]}, "run_times": {"this_property": ["Choice of a supercell: 3 s on 16 vCPUs (AMD EPYC).", "r²SCAN single point, 7 runs: from 25 s (8 atoms, 1,800 k-points) to 3.1 min (72 atoms, 200 k-points) on 16 vCPUs (AMD EPYC), summing to 8.6 min.", "r²SCAN relaxation in a fixed cell, 4 runs (72 atoms, 3×3×3 k-mesh): from 42 s (4 steps) to 59 s (6 steps) on 16 vCPUs (AMD EPYC), summing to 3.5 min.", "Together these used 3.2 vCPU-hours.", "Its runs, timed or not, include those on the perfect crystal, but not any shared ones behind its elements' energies and its competing phases."]}}